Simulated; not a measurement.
{"material": "amorphous SiO₂/largely crystalline HfO₂ with an oxide layer of 75% Ag and 25% Sr", "family": "dipole layers between amorphous silica and largely crystalline hafnia", "design": {"dopant": "Ag", "codopant": "Sr", "share": 25}, "added_cations_1e14_per_cm2": {"Ag": 5.44, "Sr": 1.81}, "method": "Learned potentials made this structure. NEP89 quenched the two films, and PET-MAD relaxed them, and then, with every mass set to 25 u, melted the middle of the stack at 5000 K, held it at 3200 K for 4.5 ps, cooled it to 1400 K in 9 ps and then to 100 K, and relaxed it. r²SCAN at 500 eV (PAW, Γ point, dipole correction) then relaxed it for up to 12 steps, towards 0.12 eV/Å. Atoms tagged 0 stayed where the potentials put them, and those tagged 2 moved as one body. The undoped stacks' and crystalline oxides' values were calculated beforehand in the DFT code, with the same PAW files. A threshold shift is the vacuum step of a blank, which is the same stack with a layer of HfO₂, less this stack's.", "check_against_measurements": "This method missed its check: for six elements, differences between mean shifts were 0.32 V off, where 0.25 was allowed and predicting no change gives 0.44. That supports a large change's direction, and not its size. The other quantities are unchecked. No measured shift was compared for Ag. Measured with Sr alone, in other stacks: the most negative of five caps of unknown dose (Kirsch et al., Applied Physics Letters, 2008), whose shifts were 0.25 to 0.6 V in size (Sivasubramani et al., VLSI Symposium 2007).", "limits": "There is no silicon channel, gate metal or fixed charge, and the layer was put at the interface by hand. The potentials have no explicit long-range electrostatics. PET-MAD's energies favour large dipoles more than r²SCAN's do, so it probably exaggerates differences between layers. The slab's free faces can set its gap. The melt's height is fixed by an assumed volume for each oxide, which the added thickness mostly repeats.", "note": "This is one small glass. Its step scatters from glass to glass by 0.6 to 1.2 V, depending on the layer, so only the mean of many is a prediction. A state's shares are as the DFT code divides it among the atoms, and another division would give other shares.", "zero_of_the_shifts": "The blank only adds HfO₂ to HfO₂, which should shift nothing, yet its vacuum step lies 0.26 ± 0.05 V from that of the stack with no layer, for an unknown cause. So the zero of these shifts is unsure by about that much, and those from the blank were mostly more negative than the measured ones.", "threshold_shift_of_all_cells_V": {"mean": -1.051, "standard_error": 0.075, "cells": 123, "mean_from_the_stack_with_no_layer": -0.787}, "r2SCAN": {"vacuum_step_hafnia_less_silica_eV": -0.394, "slab_gap_eV": 2.735, "highest_filled_state_shares": {"Si": 0.02, "O": 0.4, "Hf": 0.0, "Ag": 0.57, "Sr": 0.0}, "lowest_empty_state_shares": {"Si": 0.08, "O": 0.44, "Hf": 0.02, "Ag": 0.45, "Sr": 0.01}, "threshold_shift_V": -0.854, "largest_force_left_eV_per_angstrom": 0.105, "dopants": {"Ag": {"effective_coordination_number": 2.55, "oxygen_bond_angstrom": 2.212, "share_of_its_oxygens_on_Si": 0.65, "share_of_its_oxygens_on_Hf": 0.41}, "Sr": {"effective_coordination_number": 5.67, "oxygen_bond_angstrom": 2.585, "share_of_its_oxygens_on_Si": 0.42, "share_of_its_oxygens_on_Hf": 0.75}}, "Si_O_Si_bridges": 43, "oxygens_on_one_Si": 10, "O_O_bonds": 0}, "structure_from_the_learned_potentials": {"cell_angstrom": [10.5, 10.5, 29.0], "elements": "Si O O O O O O Si O Si O O Si O Si Si O O O O O O O Si O Si Si Si O Si O O Si O Si O O O Si Si O O O O O O Si Si O O O O O O Si Si O O O O O Si Si O O O O Si O Si O Si Hf O O Hf O O Hf Hf Hf O O Hf O O Hf O O O O O O Hf Hf O O Hf O O O O O O O O Hf O O Hf O O Hf Hf O O Hf O O O O O O Hf O Hf O O O Hf O O O Hf Hf Hf Hf O O O O O Hf Hf O Ag O Sr Ag O Ag Ag Ag O Ag Sr O", "tags": "1110101010101110100110010101011000111110100101100001110011010011010000012111122211122211212122121112111211122212212212112221211112122121212122221111111111111", "positions_angstrom": [[8.962, 6.644, 12.323], [6.423, 9.798, 12.079], [4.979, 3.658, 11.292], [4.388, 4.452, 6.37], [1.343, 9.524, 12.218], [7.135, 4.186, 6.303], [8.494, 10.406, 10.622], [8.097, 5.47, 6.679], [3.469, 1.922, 9.83], [2.338, 1.19, 6.115], [6.025, 0.974, 10.118], [5.652, 2.505, 7.748], [5.222, 10.493, 11.252], [9.348, 5.82, 10.909], [9.961, 3.082, 13.826], [0.326, 8.301, 8.74], [7.098, 6.62, 9.955], [5.387, 7.601, 8.348], [7.51, 8.94, 7.282], [2.569, 2.689, 12.125], [3.853, 5.591, 13.037], [2.685, 3.723, 8.083], [7.8, 0.941, 7.872], [1.395, 3.578, 11.401], [9.202, 10.196, 5.726], [0.116, 8.968, 13.271], [0.176, 9.542, 6.058], [3.349, 5.95, 11.531], [9.549, 5.746, 5.978], [2.392, 8.847, 11.12], [8.115, 5.7, 13.282], [5.148, 8.707, 6.086], [6.307, 1.23, 8.52], [0.181, 9.492, 7.672], [8.071, 9.512, 11.87], [4.72, 6.245, 15.486], [9.37, 7.852, 9.35], [4.487, 6.185, 10.401], [5.668, 6.288, 9.314], [5.132, 10.328, 6.343], [2.321, 7.098, 14.666], [1.743, 5.409, 6.143], [5.978, 4.854, 8.584], [2.152, 4.946, 11.012], [0.517, 6.892, 7.95], [10.3, 7.393, 12.957], [3.385, 5.892, 14.604], [0.481, 6.482, 6.376], [0.49, 7.967, 5.59], [2.345, 2.781, 5.657], [3.814, 0.568, 5.797], [4.542, 1.153, 12.176], [9.21, 9.813, 13.066], [0.255, 1.813, 14.394], [2.765, 4.144, 6.512], [6.256, 7.944, 7.018], [8.389, 2.818, 13.643], [3.878, 9.571, 10.901], [8.501, 5.274, 8.254], [1.514, 8.755, 9.739], [6.557, 0.323, 5.68], [7.849, 10.387, 6.611], [4.006, 2.445, 11.309], [8.065, 7.913, 11.846], [1.267, 0.123, 5.485], [1.051, 2.75, 9.938], [5.297, 0.058, 7.968], [2.272, 2.344, 8.828], [1.971, 1.234, 7.698], [5.749, 4.013, 7.194], [7.004, 6.656, 6.399], [8.645, 6.371, 9.542], [10.071, 2.185, 23.08], [2.605, 4.565, 15.167], [7.545, 5.642, 17.546], [1.086, 5.798, 19.264], [10.144, 1.45, 18.944], [3.673, 3.933, 23.506], [2.231, 7.432, 21.984], [4.822, 5.682, 23.072], [6.507, 5.364, 19.214], [3.441, 1.552, 18.072], [8.916, 9.28, 18.533], [10.069, 5.684, 23.088], [6.071, 5.683, 21.487], [6.113, 0.432, 23.454], [1.552, 2.143, 18.954], [2.068, 3.944, 19.799], [8.922, 7.435, 23.515], [0.658, 9.314, 14.762], [8.925, 0.441, 23.514], [5.858, 3.487, 18.506], [8.922, 3.932, 23.51], [4.82, 9.179, 23.078], [3.423, 9.98, 18.339], [0.821, 9.177, 21.503], [2.636, 7.383, 11.676], [0.943, 4.402, 16.413], [10.022, 7.131, 19.274], [0.864, 3.935, 23.452], [4.634, 8.593, 19.118], [5.578, 2.689, 15.553], [6.699, 8.199, 17.328], [3.349, 9.181, 21.69], [10.434, 4.601, 18.161], [1.786, 6.194, 17.328], [4.872, 7.343, 17.181], [8.6, 2.185, 21.69], [0.865, 0.434, 23.453], [7.486, 7.434, 21.981], [7.693, 1.864, 17.346], [3.673, 7.432, 23.505], [10.072, 9.183, 23.09], [8.62, 7.35, 17.79], [8.599, 9.186, 21.703], [3.345, 5.682, 21.689], [8.309, 2.139, 19.184], [0.828, 2.183, 21.497], [7.263, 7.339, 19.768], [5.451, 0.041, 17.904], [0.819, 5.687, 21.501], [3.352, 2.181, 21.696], [6.114, 3.939, 23.453], [5.559, 1.98, 17.314], [3.674, 0.43, 23.509], [6.558, 9.262, 19.171], [4.758, 5.953, 18.514], [1.212, 9.499, 17.701], [3.392, 8.677, 16.75], [7.487, 0.435, 21.986], [1.896, 7.639, 19.83], [8.598, 5.685, 21.7], [6.113, 7.429, 23.449], [0.312, 9.036, 19.449], [7.484, 3.935, 21.981], [1.397, 7.958, 16.194], [4.82, 2.182, 23.085], [2.044, 0.249, 19.809], [6.074, 2.189, 21.502], [7.868, 3.955, 19.937], [0.863, 7.434, 23.462], [6.074, 9.178, 21.496], [2.235, 3.932, 21.98], [2.236, 0.431, 21.982], [7.359, 0.53, 19.896], [3.846, 2.831, 14.34], [10.042, 4.249, 15.013], [7.404, 4.412, 15.3], [10.054, 1.187, 10.252], [0.141, 3.615, 12.38], [7.738, 1.953, 11.793], [4.336, 3.323, 19.952], [6.623, 4.586, 12.193], [1.232, 2.551, 17.03], [2.063, 0.815, 13.679], [9.948, 0.634, 16.367], [9.958, 7.399, 16.378]]}, "structure_after_r2SCAN": {"cell_angstrom": [10.5, 10.5, 29.0], "elements": "Si O O O O O O Si O Si O O Si O Si Si O O O O O O O Si O Si Si Si O Si O O Si O Si O O O Si Si O O O O O O Si Si O O O O O O Si Si O O O O O Si Si O O O O Si O Si O Si Hf O O Hf O O Hf Hf Hf O O Hf O O Hf O O O O O O Hf Hf O O Hf O O O O O O O O Hf O O Hf O O Hf Hf O O Hf O O O O O O Hf O Hf O O O Hf O O O Hf Hf Hf Hf O O O O O Hf Hf O Ag O Sr Ag O Ag Ag Ag O Ag Sr O", "tags": "1110101010101110100110010101011000111110100101100001110011010011010000012111122211122211212122121112111211122212212212112221211112122121212122221111111111111", "positions_angstrom": [[9.027, 6.618, 12.303], [6.465, 9.795, 12.083], [5.206, 3.536, 11.125], [4.388, 4.452, 6.37], [1.395, 9.567, 12.162], [7.135, 4.186, 6.303], [8.566, 10.298, 10.605], [8.097, 5.47, 6.679], [3.496, 1.915, 9.793], [2.338, 1.19, 6.115], [6.074, 0.948, 10.114], [5.652, 2.505, 7.748], [5.26, 10.48, 11.254], [9.356, 5.794, 10.88], [10.111, 2.87, 13.675], [0.326, 8.301, 8.74], [7.096, 6.624, 9.949], [5.387, 7.601, 8.348], [7.51, 8.94, 7.282], [2.692, 2.829, 12.041], [4.024, 5.528, 12.787], [2.685, 3.723, 8.083], [7.8, 0.941, 7.872], [1.458, 3.607, 11.33], [9.202, 10.196, 5.726], [0.202, 8.947, 13.195], [0.176, 9.542, 6.058], [3.328, 5.981, 11.404], [9.549, 5.746, 5.978], [2.427, 8.881, 11.073], [8.219, 5.648, 13.275], [5.148, 8.707, 6.086], [6.307, 1.23, 8.52], [0.181, 9.492, 7.672], [8.115, 9.471, 11.88], [4.992, 6.007, 15.233], [9.372, 7.847, 9.348], [4.439, 6.155, 10.264], [5.679, 6.287, 9.284], [5.132, 10.328, 6.343], [2.673, 7.09, 14.418], [1.743, 5.409, 6.143], [5.978, 4.854, 8.584], [2.099, 5.024, 10.902], [0.517, 6.892, 7.95], [10.398, 7.373, 12.836], [3.628, 5.805, 14.359], [0.481, 6.482, 6.376], [0.49, 7.967, 5.59], [2.345, 2.781, 5.657], [3.814, 0.568, 5.797], [4.55, 1.145, 12.147], [9.266, 9.754, 13.071], [0.476, 1.588, 14.088], [2.765, 4.144, 6.512], [6.256, 7.944, 7.018], [8.549, 2.576, 13.508], [3.923, 9.577, 10.851], [8.501, 5.274, 8.254], [1.544, 8.754, 9.698], [6.557, 0.323, 5.68], [7.849, 10.387, 6.611], [4.087, 2.46, 11.253], [8.067, 7.866, 11.892], [1.267, 0.123, 5.485], [1.063, 2.74, 9.914], [5.297, 0.058, 7.968], [2.272, 2.344, 8.828], [1.971, 1.234, 7.698], [5.749, 4.013, 7.194], [7.004, 6.656, 6.399], [8.647, 6.37, 9.538], [10.553, 2.0, 22.774], [2.708, 4.527, 14.824], [7.891, 5.463, 17.279], [1.58, 5.637, 19.012], [10.65, 1.266, 18.615], [4.155, 3.749, 23.2], [2.713, 7.248, 21.679], [5.304, 5.497, 22.766], [6.823, 5.168, 18.921], [3.854, 1.328, 17.678], [9.359, 9.07, 18.168], [10.551, 5.5, 22.782], [6.553, 5.498, 21.182], [6.595, 0.247, 23.148], [2.059, 2.004, 18.592], [2.55, 3.763, 19.488], [9.404, 7.251, 23.209], [0.786, 9.159, 14.689], [9.407, 0.256, 23.208], [6.079, 3.443, 17.944], [9.404, 3.748, 23.204], [5.302, 8.995, 22.772], [3.862, 9.762, 18.085], [1.303, 8.993, 21.197], [2.681, 7.421, 11.629], [1.118, 4.376, 16.203], [10.493, 6.982, 19.028], [1.346, 3.751, 23.147], [5.109, 8.395, 18.814], [5.978, 2.147, 15.129], [7.145, 8.008, 17.03], [3.831, 8.996, 21.385], [10.775, 4.481, 18.017], [2.201, 6.033, 17.081], [5.295, 7.183, 16.895], [9.082, 2.001, 21.385], [1.347, 0.25, 23.147], [7.968, 7.25, 21.675], [8.109, 1.734, 17.129], [4.155, 7.248, 23.199], [10.554, 8.999, 22.784], [9.056, 7.086, 17.551], [9.082, 9.002, 21.398], [3.827, 5.498, 21.383], [8.828, 1.942, 18.936], [1.31, 1.999, 21.191], [7.729, 7.127, 19.467], [5.906, -0.135, 17.702], [1.301, 5.503, 21.195], [3.834, 1.997, 21.39], [6.596, 3.755, 23.147], [5.993, 1.736, 16.989], [4.156, 0.246, 23.203], [7.037, 9.062, 18.868], [5.116, 5.851, 18.254], [1.623, 9.331, 17.444], [3.803, 8.493, 16.494], [7.969, 0.251, 21.68], [2.376, 7.489, 19.528], [9.08, 5.501, 21.394], [6.595, 7.244, 23.143], [0.74, 8.867, 19.18], [7.966, 3.751, 21.675], [1.742, 7.807, 15.988], [5.302, 1.998, 22.779], [2.535, 0.096, 19.521], [6.556, 2.004, 21.196], [8.142, 3.704, 19.607], [1.345, 7.25, 23.157], [6.556, 8.994, 21.19], [2.717, 3.748, 21.674], [2.718, 0.247, 21.676], [7.888, 0.325, 19.6], [4.098, 2.931, 14.852], [10.167, 3.973, 14.91], [7.6, 4.184, 15.139], [9.996, 1.235, 10.343], [0.199, 3.589, 12.289], [7.536, 2.062, 11.723], [4.952, 2.777, 19.608], [6.639, 4.701, 12.138], [1.654, 2.548, 16.724], [2.51, 0.9, 13.659], [10.248, 0.478, 16.126], [10.414, 6.907, 16.136]]}, "run_times": ["melt and quench of 2 cells with the learned potential PET-MAD, 64 runs (157 atoms): 2,708 to 5,599 s each on 4 vCPUs (AMD EPYC, Intel Xeon).", "r²SCAN relaxation, 125 runs (157 atoms): 108 to 845 s each on 16 vCPUs (AMD EPYC, Intel Xeon).", "HSE06 single point, 4 runs (157 atoms): 424 to 968 s each on 16 vCPUs (AMD EPYC, Intel Xeon)."]}